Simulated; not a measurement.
{"material": "amorphous In₉₅Hf₅ oxide", "family": "amorphous oxide semiconductors", "design": {"base": "In", "second": "Hf", "second_percent": 5, "third": null, "third_percent": 0, "fourth": null, "fourth_percent": 0}, "nominal_atomic_percent": {"Hf": 1.98, "In": 37.62, "O": 60.4}, "method": "One cell of this glass, which learned potentials quenched from the melt and DFT then relaxed. One cell's values scatter about the glass's. Springs kept the hot anions from pairing. So fast a quench leaves more disorder than a real glass has, and the composition may really crystallise or unmix. VASP then calculated the cells in r²SCAN+rVV10 at one k-point, without spin. A cell counts as relaxed if no force is over 0.15 eV/Å. A learned potential proposes how the ions follow a strain or a field, and directions in which it slides are pinned. That can leave one cell's modulus a fifth too high. The moduli are Voigt's averages, an upper bound. Neighbours are counted within 1.32 times the cation's usual distance to its three nearest anions, and their means are over the cations. The mean bond length averages each kind of bond's median. The formation energy is from the elements' crystals and molecules, whose runs had their own cutoff and k-meshes, with no correction. The electrons' responses are plain r²SCAN's. ε∞ is from our DFT code, by perturbation theory on a 3×3×3 mesh, with the cells as VASP had relaxed them. The ions' part of κ is VASP's, with Born charges from a finite field at one k-point. The spectrum is VASP's, of independent electrons on a 3×3×3 mesh, with the empty bands raised by HSE06's shift. Tauc's line is fitted where α is 30,000 to 200,000 per cm, and no gap is given where it ends well below the cells' lowest transitions. The index is at 633 nm, from our DFT code's ε∞, with that spectrum's dispersion.", "check_against_measurements": {"summary": "Against measurements on dense films and bulk glasses of oxides and oxynitrides, this method's mean error, and its root-mean-square error in a change, were: density 1% low and 5% (45 cases); Young's modulus 18% low and 21% (29 cases); index 1% high and 3% (34 cases); dielectric constant κ 3% low and 37% (76 cases); Tauc gap 13% low and 23% (31 cases, and 1 with no value). Over amorphous materials of all sorts, they were 1% high and 2% for 50 bond lengths, and 1% high and 13% for 53 coordination numbers. No formation energy or thermal conductivity was compared. Those cases had ε∞ from VASP's finite field at one k-point, so the index and κ with our DFT code's ε∞ haven't been compared with measurements.", "properties": {"density": {"bar": "met", "least_change_taken_as_resolved": "12%"}, "Young's modulus": {"bar": "missed, with an error in a change of 21% (23% among films), against a bar of 11% and 64% for predicting no change", "least_change_taken_as_resolved": "26%"}, "refractive index": {"bar": "missed, with an error in a change of 4.1% among films, against a bar of 3.5% and 19% for predicting no change", "least_change_taken_as_resolved": "7%"}, "dielectric constant κ": {"bar": "missed, with an error in a change of 37% (45% among films), against a bar of 15% and 90% for predicting no change", "least_change_taken_as_resolved": "57%"}, "mean bond length": {"bar": "missed, with an error in a change of 2.7% among films, against a bar of 2% and 22% for predicting no change", "least_change_taken_as_resolved": "4%"}, "mean coordination number": {"bar": "missed, with an error in a change of 13% (15% among films), against a bar of 10% and 69% for predicting no change", "least_change_taken_as_resolved": "17%"}}}, "atoms_in_the_cell": {"Hf": 2, "In": 38, "O": 61}, "density_g_per_cm3": 7.13, "youngs_modulus_gpa": 128.839, "mean_coordination": 5.75, "mean_bond_length_angstrom": 2.163, "formation_energy_ev_per_atom": -1.901, "static_dielectric_constant": 17.905, "refractive_index": 2.196, "bulk_modulus_gpa": 118.618, "shear_modulus_gpa": 48.841, "electronic_dielectric_constant": 4.54, "hse06_gap_between_levels_at_gamma_ev": 2.244, "failures": [], "structure_from_the_learned_potential": {"cubic_cell_side_angstrom": 11.0, "positions_angstrom": {"Hf": [[0.626, 5.987, 3.544], [9.546, 3.468, 8.9]], "In": [[5.308, 9.462, 1.344], [6.057, 6.97, 4.809], [1.916, 9.402, 0.178], [0.191, 3.735, 5.809], [10.827, 7.064, 0.62], [3.451, 4.169, 4.571], [8.189, 7.116, 2.394], [3.998, 0.576, 9.017], [4.608, 6.905, 9.839], [9.432, 7.05, 5.917], [4.404, 9.296, 6.889], [8.89, 1.317, 3.222], [5.071, 1.376, 3.989], [2.565, 0.855, 6.076], [1.308, 8.973, 6.374], [0.092, 9.648, 3.354], [8.083, 6.391, 9.753], [3.42, 6.799, 1.939], [9.951, 0.741, 6.363], [1.345, 2.191, 2.986], [0.595, 6.116, 8.814], [6.886, 1.391, 7.311], [10.23, 9.257, 9.051], [3.045, 6.362, 6.71], [7.232, 1.259, 10.689], [9.266, 4.206, 1.148], [8.776, 9.674, 0.616], [6.295, 4.694, 7.181], [3.317, 9.499, 3.826], [7.541, 9.865, 4.859], [2.074, 3.136, 8.284], [6.124, 4.399, 1.947], [3.991, 1.414, 0.882], [8.093, 4.114, 4.682], [1.746, 3.973, 0.253], [5.1, 3.72, 10.054], [10.636, 1.355, 0.272], [7.253, 9.208, 8.175]], "O": [[1.469, 5.95, 1.428], [8.121, 3.304, 2.712], [3.636, 1.992, 7.493], [2.178, 4.978, 9.471], [8.887, 2.679, 10.682], [0.095, 0.679, 2.412], [8.282, 10.433, 9.64], [10.718, 4.534, 7.673], [1.085, 4.021, 3.934], [4.784, 5.556, 5.756], [5.846, 2.715, 0.732], [7.982, 10.724, 6.716], [6.496, 7.708, 9.45], [7.662, 5.568, 0.739], [9.982, 5.904, 2.253], [6.894, 5.721, 3.359], [10.157, 5.366, 10.272], [4.385, 10.803, 5.246], [6.249, 8.582, 6.154], [4.232, 10.995, 2.473], [2.672, 10.328, 7.58], [10.074, 5.329, 4.892], [4.796, 8.083, 3.091], [0.087, 3.161, 1.365], [3.83, 8.233, 0.338], [2.293, 4.405, 6.436], [2.807, 2.899, 1.711], [6.159, 2.142, 9.08], [10.774, 10.034, 7.252], [5.132, 3.421, 3.542], [8.988, 7.815, 7.823], [3.726, 7.674, 8.158], [9.545, 10.648, 4.458], [1.892, 8.85, 2.253], [5.504, 0.068, 10.99], [9.247, 7.939, 10.497], [8.135, 7.935, 4.38], [6.637, 2.99, 6.002], [10.92, 10.356, 10.774], [4.962, 5.155, 8.664], [8.627, 0.646, 1.227], [7.19, 8.768, 1.606], [9.559, 2.466, 4.964], [3.143, 8.198, 5.548], [0.791, 1.903, 6.676], [2.709, 6.015, 3.769], [1.553, 10.389, 4.751], [7.863, 4.627, 8.694], [0.451, 2.669, 9.688], [0.903, 7.942, 9.976], [5.605, 10.623, 8.043], [2.958, 2.065, 4.401], [4.617, 5.477, 0.636], [0.943, 7.034, 7.035], [2.77, 0.143, 10.661], [6.968, 0.554, 3.826], [9.962, 8.544, 1.974], [3.368, 2.612, 10.096], [7.612, 5.751, 5.974], [0.169, 7.761, 4.554], [8.953, 2.002, 7.783]]}}, "structure_relaxed_by_dft": {"cubic_cell_side_angstrom": 10.988, "positions_angstrom": {"Hf": [[0.623, 5.986, 3.542], [9.524, 3.457, 8.888]], "In": [[5.306, 9.46, 1.34], [6.047, 6.955, 4.806], [1.918, 9.396, 0.17], [0.192, 3.728, 5.809], [10.817, 7.055, 0.619], [3.438, 4.169, 4.555], [8.177, 7.108, 2.389], [4.0, 0.574, 9.026], [4.599, 6.893, 9.835], [9.409, 7.031, 5.909], [4.399, 9.283, 6.893], [8.886, 1.314, 3.211], [5.081, 1.396, 4.012], [2.566, 0.854, 6.081], [1.299, 8.955, 6.35], [0.1, 9.641, 3.344], [8.069, 6.385, 9.733], [3.411, 6.815, 1.94], [9.937, 0.734, 6.35], [1.337, 2.195, 2.994], [0.58, 6.109, 8.794], [6.869, 1.369, 7.3], [10.225, 9.245, 9.038], [3.049, 6.347, 6.718], [7.218, 1.258, 10.684], [9.257, 4.204, 1.144], [8.773, 9.665, 0.615], [6.276, 4.659, 7.16], [3.329, 9.499, 3.827], [7.529, 9.848, 4.844], [2.078, 3.13, 8.281], [6.118, 4.403, 1.94], [3.987, 1.428, 0.902], [8.094, 4.107, 4.663], [1.755, 3.988, 0.264], [5.104, 3.721, 10.034], [10.634, 1.352, 0.263], [7.248, 9.193, 8.163]], "O": [[1.47, 5.946, 1.432], [8.113, 3.295, 2.701], [3.647, 1.986, 7.493], [2.176, 4.987, 9.46], [8.871, 2.675, 10.669], [0.105, 0.672, 2.401], [8.278, 10.424, 9.625], [10.673, 4.545, 7.653], [1.09, 4.026, 3.937], [4.775, 5.538, 5.748], [5.842, 2.713, 0.734], [7.979, 10.696, 6.701], [6.482, 7.7, 9.442], [7.643, 5.567, 0.735], [9.972, 5.897, 2.255], [6.888, 5.712, 3.358], [10.144, 5.348, 10.263], [4.399, 10.796, 5.256], [6.245, 8.561, 6.156], [4.238, 0.008, 2.484], [2.664, 10.31, 7.582], [10.059, 5.319, 4.878], [4.803, 8.08, 3.087], [0.093, 3.157, 1.363], [3.827, 8.238, 0.33], [2.289, 4.395, 6.44], [2.805, 2.915, 1.73], [6.147, 2.137, 9.067], [10.764, 10.021, 7.241], [5.124, 3.431, 3.528], [8.981, 7.787, 7.822], [3.722, 7.669, 8.158], [9.536, 10.63, 4.445], [1.902, 8.832, 2.25], [5.483, 0.071, 10.966], [9.236, 7.926, 10.489], [8.129, 7.921, 4.375], [6.622, 2.957, 5.967], [10.916, 10.339, 10.756], [4.946, 5.154, 8.638], [8.621, 0.645, 1.224], [7.186, 8.77, 1.613], [9.561, 2.459, 4.947], [3.148, 8.186, 5.541], [0.789, 1.893, 6.678], [2.703, 6.018, 3.765], [1.557, 10.391, 4.742], [7.828, 4.608, 8.696], [0.438, 2.672, 9.661], [0.906, 7.93, 9.959], [5.604, 10.607, 8.046], [2.956, 2.066, 4.406], [4.602, 5.478, 0.634], [0.948, 7.018, 7.018], [2.753, 0.163, 10.67], [6.963, 0.554, 3.814], [9.957, 8.535, 1.97], [3.36, 2.628, 10.098], [7.604, 5.726, 5.974], [0.166, 7.757, 4.549], [8.928, 1.994, 7.757]]}}, "run_times": ["r²SCAN response to a field in our DFT code, 4 runs (101 atoms): 33 to 40 s each on one H100."]}